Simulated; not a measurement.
{"series": "on hydroxylated α-Al₂O₃(0001), with 15.3 bridging OH per nm²: first HfL₄ binds at O–H and loses L as HL; and in this step H₂O replaces the grafted group's L with OH, releasing HL", "what_changes": "the ligand L", "about": "These values are gathered from the members' own records, and the series may have further members that aren't given here. A pair of members is compared in the methods that have both. The methods disagree on it if two put it in opposite orders, each by more than any stated margin, and it's otherwise too close to tell if one is within that margin. Signs are counted likewise. A percentage is null where the mean size is within the margin. Agreement between methods doesn't show that they're right.", "quantities": [{"quantity": "the barrier from the lowest earlier minimum on the surface to the saddle, in eV", "methods_and_checks": ["Plane-wave PAW DFT on slabs in the DFT code, with no zero-point terms. A learned potential proposed the structures, r²SCAN+rVV10 converged them, and any other method is a single point on those. This sort of step missed our check against measurements. Against 4 measured apparent activation energies, of silanes with silica's OH and of water with Al–CH₃, with zero-point terms added, r²SCAN+rVV10 was off by 0.27 eV on average (31% of their mean size), and too low in 2. On the same structures the error was 0.26 eV (30%) in HSE06-D3(BJ), 0.28 eV (33%) in rev-vdW-DF2, 0.48 eV (56%) in RPBE. Of 5 differences over 0.3 eV between those cases, r²SCAN+rVV10 had the right sign in 3, and was off by 0.45 eV (55%) on average. One reference was measured in supercritical CO₂, and one is our slope through two measured rates. No barrier of a metal precursor, or on a nitride, was checked. As a rough test of energies, one molecule's ligand exchanges in r²SCAN+rVV10 released this share of a whole cycle's measured heat, which includes the film's condensation: 72% for Al₂O₃. RPBE has no dispersion term, so can put a state that dispersion binds, as it does a large adsorbed molecule, far too high. The methods' agreement is therefore also counted without it."], "members": [{"member": "Cl", "r²SCAN+rVV10": 0.74, "HSE06-D3(BJ)": 0.78, "rev-vdW-DF2": 0.7, "RPBE": 0.69, "ωB97M-V": 0.72}, {"member": "NEtMe", "r²SCAN+rVV10": 0.86, "HSE06-D3(BJ)": 0.89, "rev-vdW-DF2": 0.85, "RPBE": 0.96, "ωB97M-V": 0.99}], "agreement": {"margin": 0.03, "all methods but RPBE": {"on_each_member's_sign": {"agree": 2, "disagree": 0}, "on_each_pair's_order": {"agree": 1, "disagree": 0}}, "all methods": {"on_each_member's_sign": {"agree": 2, "disagree": 0}, "on_each_pair's_order": {"agree": 1, "disagree": 0}}, "HSE06-D3(BJ) against r²SCAN+rVV10": {"on_each_member's_sign": {"agree": 2, "disagree": 0}, "on_each_pair's_order": {"agree": 1, "disagree": 0}, "mean_difference": 0.035, "mean_absolute_difference_as_percent_of_the_mean_size": 4.4, "mean_absolute_difference_in_changes_between_members_as_percent_of_their_mean_size": 8.3}, "rev-vdW-DF2 against r²SCAN+rVV10": {"on_each_member's_sign": {"agree": 2, "disagree": 0}, "on_each_pair's_order": {"agree": 1, "disagree": 0}, "mean_difference": -0.025, "mean_absolute_difference_as_percent_of_the_mean_size": 3.1, "mean_absolute_difference_in_changes_between_members_as_percent_of_their_mean_size": 25.0}, "ωB97M-V against r²SCAN+rVV10": {"on_each_member's_sign": {"agree": 2, "disagree": 0}, "on_each_pair's_order": {"agree": 1, "disagree": 0}, "mean_difference": 0.055, "mean_absolute_difference_as_percent_of_the_mean_size": 9.4, "mean_absolute_difference_in_changes_between_members_as_percent_of_their_mean_size": 125.0}, "RPBE against r²SCAN+rVV10": {"on_each_member's_sign": {"agree": 2, "disagree": 0}, "on_each_pair's_order": {"agree": 1, "disagree": 0}, "mean_difference": 0.025, "mean_absolute_difference_as_percent_of_the_mean_size": 9.4, "mean_absolute_difference_in_changes_between_members_as_percent_of_their_mean_size": 125.0}}}, {"quantity": "the largest rise on the whole way from the reactants to the products, any desorption included, in eV", "methods_and_checks": ["Plane-wave PAW DFT on slabs in the DFT code, with no zero-point terms. A learned potential proposed the structures, r²SCAN+rVV10 converged them, and any other method is a single point on those. This sort of step missed our check against measurements. Against 4 measured apparent activation energies, of silanes with silica's OH and of water with Al–CH₃, with zero-point terms added, r²SCAN+rVV10 was off by 0.27 eV on average (31% of their mean size), and too low in 2. On the same structures the error was 0.26 eV (30%) in HSE06-D3(BJ), 0.28 eV (33%) in rev-vdW-DF2, 0.48 eV (56%) in RPBE. Of 5 differences over 0.3 eV between those cases, r²SCAN+rVV10 had the right sign in 3, and was off by 0.45 eV (55%) on average. One reference was measured in supercritical CO₂, and one is our slope through two measured rates. No barrier of a metal precursor, or on a nitride, was checked. As a rough test of energies, one molecule's ligand exchanges in r²SCAN+rVV10 released this share of a whole cycle's measured heat, which includes the film's condensation: 72% for Al₂O₃. RPBE has no dispersion term, so can put a state that dispersion binds, as it does a large adsorbed molecule, far too high. The methods' agreement is therefore also counted without it."], "members": [{"member": "Cl", "r²SCAN+rVV10": 1.17, "HSE06-D3(BJ)": 1.21, "rev-vdW-DF2": 1.08, "RPBE": 0.69, "ωB97M-V": 1.11}, {"member": "NEtMe", "r²SCAN+rVV10": 0.86, "HSE06-D3(BJ)": 0.89, "rev-vdW-DF2": 0.85, "RPBE": 0.96, "ωB97M-V": 0.99}], "agreement": {"margin": 0.03, "all methods but RPBE": {"on_each_member's_sign": {"agree": 2, "disagree": 0}, "on_each_pair's_order": {"agree": 1, "disagree": 0}}, "all methods": {"on_each_member's_sign": {"agree": 2, "disagree": 0}, "on_each_pair's_order": {"agree": 0, "disagree": 1}}, "HSE06-D3(BJ) against r²SCAN+rVV10": {"on_each_member's_sign": {"agree": 2, "disagree": 0}, "on_each_pair's_order": {"agree": 1, "disagree": 0}, "mean_difference": 0.035, "mean_absolute_difference_as_percent_of_the_mean_size": 3.4, "mean_absolute_difference_in_changes_between_members_as_percent_of_their_mean_size": 3.2}, "rev-vdW-DF2 against r²SCAN+rVV10": {"on_each_member's_sign": {"agree": 2, "disagree": 0}, "on_each_pair's_order": {"agree": 1, "disagree": 0}, "mean_difference": -0.05, "mean_absolute_difference_as_percent_of_the_mean_size": 4.9, "mean_absolute_difference_in_changes_between_members_as_percent_of_their_mean_size": 25.8}, "ωB97M-V against r²SCAN+rVV10": {"on_each_member's_sign": {"agree": 2, "disagree": 0}, "on_each_pair's_order": {"agree": 1, "disagree": 0}, "mean_difference": 0.035, "mean_absolute_difference_as_percent_of_the_mean_size": 9.4, "mean_absolute_difference_in_changes_between_members_as_percent_of_their_mean_size": 61.3}, "RPBE against r²SCAN+rVV10": {"on_each_member's_sign": {"agree": 2, "disagree": 0}, "on_each_pair's_order": {"agree": 0, "disagree": 1}, "mean_difference": -0.19, "mean_absolute_difference_as_percent_of_the_mean_size": 28.6, "mean_absolute_difference_in_changes_between_members_as_percent_of_their_mean_size": 187.1}}}, {"quantity": "the saddle's energy from the gas, in eV", "methods_and_checks": ["Plane-wave PAW DFT on slabs in the DFT code, with no zero-point terms. A learned potential proposed the structures, r²SCAN+rVV10 converged them, and any other method is a single point on those. This sort of step missed our check against measurements. Against 4 measured apparent activation energies, of silanes with silica's OH and of water with Al–CH₃, with zero-point terms added, r²SCAN+rVV10 was off by 0.27 eV on average (31% of their mean size), and too low in 2. On the same structures the error was 0.26 eV (30%) in HSE06-D3(BJ), 0.28 eV (33%) in rev-vdW-DF2, 0.48 eV (56%) in RPBE. Of 5 differences over 0.3 eV between those cases, r²SCAN+rVV10 had the right sign in 3, and was off by 0.45 eV (55%) on average. One reference was measured in supercritical CO₂, and one is our slope through two measured rates. No barrier of a metal precursor, or on a nitride, was checked. As a rough test of energies, one molecule's ligand exchanges in r²SCAN+rVV10 released this share of a whole cycle's measured heat, which includes the film's condensation: 72% for Al₂O₃. RPBE has no dispersion term, so can put a state that dispersion binds, as it does a large adsorbed molecule, far too high. The methods' agreement is therefore also counted without it."], "members": [{"member": "Cl", "r²SCAN+rVV10": -0.03, "HSE06-D3(BJ)": 0.05, "rev-vdW-DF2": -0.03, "RPBE": 0.36, "ωB97M-V": -0.01}, {"member": "NEtMe", "r²SCAN+rVV10": 0.2, "HSE06-D3(BJ)": 0.28, "rev-vdW-DF2": 0.22, "RPBE": 0.74, "ωB97M-V": 0.38}], "agreement": {"margin": 0.03, "all methods but RPBE": {"on_each_member's_sign": {"agree": 1, "disagree": 0, "too_close_to_tell": 1}, "on_each_pair's_order": {"agree": 1, "disagree": 0}}, "all methods": {"on_each_member's_sign": {"agree": 1, "disagree": 0, "too_close_to_tell": 1}, "on_each_pair's_order": {"agree": 1, "disagree": 0}}, "HSE06-D3(BJ) against r²SCAN+rVV10": {"on_each_member's_sign": {"agree": 1, "disagree": 0, "too_close_to_tell": 1}, "on_each_pair's_order": {"agree": 1, "disagree": 0}, "mean_difference": 0.08, "mean_absolute_difference_as_percent_of_the_mean_size": 69.6, "mean_absolute_difference_in_changes_between_members_as_percent_of_their_mean_size": 0.0}, "rev-vdW-DF2 against r²SCAN+rVV10": {"on_each_member's_sign": {"agree": 1, "disagree": 0, "too_close_to_tell": 1}, "on_each_pair's_order": {"agree": 1, "disagree": 0}, "mean_difference": 0.01, "mean_absolute_difference_as_percent_of_the_mean_size": 8.7, "mean_absolute_difference_in_changes_between_members_as_percent_of_their_mean_size": 8.7}, "ωB97M-V against r²SCAN+rVV10": {"on_each_member's_sign": {"agree": 1, "disagree": 0, "too_close_to_tell": 1}, "on_each_pair's_order": {"agree": 1, "disagree": 0}, "mean_difference": 0.1, "mean_absolute_difference_as_percent_of_the_mean_size": 87.0, "mean_absolute_difference_in_changes_between_members_as_percent_of_their_mean_size": 69.6}, "RPBE against r²SCAN+rVV10": {"on_each_member's_sign": {"agree": 1, "disagree": 0, "too_close_to_tell": 1}, "on_each_pair's_order": {"agree": 1, "disagree": 0}, "mean_difference": 0.465, "mean_absolute_difference_as_percent_of_the_mean_size": 404.3, "mean_absolute_difference_in_changes_between_members_as_percent_of_their_mean_size": 65.2}}}, {"quantity": "the adsorption energy, in eV", "methods_and_checks": ["Plane-wave PAW DFT on slabs in the DFT code, with no zero-point terms. A learned potential proposed the structures, r²SCAN+rVV10 converged them, and any other method is a single point on those. This sort of step missed our check against measurements. Against 4 measured apparent activation energies, of silanes with silica's OH and of water with Al–CH₃, with zero-point terms added, r²SCAN+rVV10 was off by 0.27 eV on average (31% of their mean size), and too low in 2. On the same structures the error was 0.26 eV (30%) in HSE06-D3(BJ), 0.28 eV (33%) in rev-vdW-DF2, 0.48 eV (56%) in RPBE. Of 5 differences over 0.3 eV between those cases, r²SCAN+rVV10 had the right sign in 3, and was off by 0.45 eV (55%) on average. One reference was measured in supercritical CO₂, and one is our slope through two measured rates. No barrier of a metal precursor, or on a nitride, was checked. As a rough test of energies, one molecule's ligand exchanges in r²SCAN+rVV10 released this share of a whole cycle's measured heat, which includes the film's condensation: 72% for Al₂O₃. RPBE has no dispersion term, so can put a state that dispersion binds, as it does a large adsorbed molecule, far too high. The methods' agreement is therefore also counted without it."], "members": [{"member": "Cl", "r²SCAN+rVV10": -0.78, "HSE06-D3(BJ)": -0.74, "rev-vdW-DF2": -0.73, "RPBE": -0.33, "ωB97M-V": -0.73}, {"member": "NEtMe", "r²SCAN+rVV10": -0.66, "HSE06-D3(BJ)": -0.62, "rev-vdW-DF2": -0.63, "RPBE": -0.22, "ωB97M-V": -0.61}], "agreement": {"margin": 0.03, "all methods but RPBE": {"on_each_member's_sign": {"agree": 2, "disagree": 0}, "on_each_pair's_order": {"agree": 1, "disagree": 0}}, "all methods": {"on_each_member's_sign": {"agree": 2, "disagree": 0}, "on_each_pair's_order": {"agree": 1, "disagree": 0}}, "HSE06-D3(BJ) against r²SCAN+rVV10": {"on_each_member's_sign": {"agree": 2, "disagree": 0}, "on_each_pair's_order": {"agree": 1, "disagree": 0}, "mean_difference": 0.04, "mean_absolute_difference_as_percent_of_the_mean_size": 5.6, "mean_absolute_difference_in_changes_between_members_as_percent_of_their_mean_size": 0.0}, "rev-vdW-DF2 against r²SCAN+rVV10": {"on_each_member's_sign": {"agree": 2, "disagree": 0}, "on_each_pair's_order": {"agree": 1, "disagree": 0}, "mean_difference": 0.04, "mean_absolute_difference_as_percent_of_the_mean_size": 5.6, "mean_absolute_difference_in_changes_between_members_as_percent_of_their_mean_size": 16.7}, "ωB97M-V against r²SCAN+rVV10": {"on_each_member's_sign": {"agree": 2, "disagree": 0}, "on_each_pair's_order": {"agree": 1, "disagree": 0}, "mean_difference": 0.05, "mean_absolute_difference_as_percent_of_the_mean_size": 6.9, "mean_absolute_difference_in_changes_between_members_as_percent_of_their_mean_size": 0.0}, "RPBE against r²SCAN+rVV10": {"on_each_member's_sign": {"agree": 2, "disagree": 0}, "on_each_pair's_order": {"agree": 1, "disagree": 0}, "mean_difference": 0.445, "mean_absolute_difference_as_percent_of_the_mean_size": 61.8, "mean_absolute_difference_in_changes_between_members_as_percent_of_their_mean_size": 8.3}}}, {"quantity": "the reaction energy, in eV", "methods_and_checks": ["Plane-wave PAW DFT on slabs in the DFT code, with no zero-point terms. A learned potential proposed the structures, r²SCAN+rVV10 converged them, and any other method is a single point on those. This sort of step missed our check against measurements. Against 4 measured apparent activation energies, of silanes with silica's OH and of water with Al–CH₃, with zero-point terms added, r²SCAN+rVV10 was off by 0.27 eV on average (31% of their mean size), and too low in 2. On the same structures the error was 0.26 eV (30%) in HSE06-D3(BJ), 0.28 eV (33%) in rev-vdW-DF2, 0.48 eV (56%) in RPBE. Of 5 differences over 0.3 eV between those cases, r²SCAN+rVV10 had the right sign in 3, and was off by 0.45 eV (55%) on average. One reference was measured in supercritical CO₂, and one is our slope through two measured rates. No barrier of a metal precursor, or on a nitride, was checked. As a rough test of energies, one molecule's ligand exchanges in r²SCAN+rVV10 released this share of a whole cycle's measured heat, which includes the film's condensation: 72% for Al₂O₃. RPBE has no dispersion term, so can put a state that dispersion binds, as it does a large adsorbed molecule, far too high. The methods' agreement is therefore also counted without it."], "members": [{"member": "Cl", "r²SCAN+rVV10": 0.39, "HSE06-D3(BJ)": 0.48, "rev-vdW-DF2": 0.35, "RPBE": 0.31, "ωB97M-V": 0.38}, {"member": "NEtMe", "r²SCAN+rVV10": -0.81, "HSE06-D3(BJ)": -0.76, "rev-vdW-DF2": -0.8, "RPBE": -1.44, "ωB97M-V": -0.74}], "agreement": {"margin": 0.03, "all methods but RPBE": {"on_each_member's_sign": {"agree": 2, "disagree": 0}, "on_each_pair's_order": {"agree": 1, "disagree": 0}}, "all methods": {"on_each_member's_sign": {"agree": 2, "disagree": 0}, "on_each_pair's_order": {"agree": 1, "disagree": 0}}, "HSE06-D3(BJ) against r²SCAN+rVV10": {"on_each_member's_sign": {"agree": 2, "disagree": 0}, "on_each_pair's_order": {"agree": 1, "disagree": 0}, "mean_difference": 0.07, "mean_absolute_difference_as_percent_of_the_mean_size": 11.7, "mean_absolute_difference_in_changes_between_members_as_percent_of_their_mean_size": 3.3}, "rev-vdW-DF2 against r²SCAN+rVV10": {"on_each_member's_sign": {"agree": 2, "disagree": 0}, "on_each_pair's_order": {"agree": 1, "disagree": 0}, "mean_difference": -0.015, "mean_absolute_difference_as_percent_of_the_mean_size": 4.2, "mean_absolute_difference_in_changes_between_members_as_percent_of_their_mean_size": 4.2}, "ωB97M-V against r²SCAN+rVV10": {"on_each_member's_sign": {"agree": 2, "disagree": 0}, "on_each_pair's_order": {"agree": 1, "disagree": 0}, "mean_difference": 0.03, "mean_absolute_difference_as_percent_of_the_mean_size": 6.7, "mean_absolute_difference_in_changes_between_members_as_percent_of_their_mean_size": 6.7}, "RPBE against r²SCAN+rVV10": {"on_each_member's_sign": {"agree": 2, "disagree": 0}, "on_each_pair's_order": {"agree": 1, "disagree": 0}, "mean_difference": -0.355, "mean_absolute_difference_as_percent_of_the_mean_size": 59.2, "mean_absolute_difference_in_changes_between_members_as_percent_of_their_mean_size": 45.8}}}]}